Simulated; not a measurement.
{"reaction": "VH4 + NH3 → VH3(NH2) + H2", "what": "Exchange of H in vanadium tetrahydride with NH3, in the gas", "ligands": {"NH2": "amido"}, "about": "Each species is calculated as one uncharged molecule in vacuum, in its lowest form found, whatever its form in a real solid, liquid or vapour. Molecules are chosen to fill series, and some have never been made.", "series": ["Exchange of H in MH4 with NH3, in the gas", "Exchange of X in VX4 with NH3, in the gas"], "method": {"program": "The DFT code, in Gaussian basis sets, with all electrons and scalar relativity (X2C).", "structures": "Shapes, conformers and spins were searched with the learned potential OrbMol-v2. The lowest few of each spin were then relaxed in PBE0-D3(BJ), which also gave the harmonic vibrations. That used x2c-TZVPPall on C and H, and the energies' basis on other atoms.", "energies": "Single points on those structures, each with a search for lower electronic states, in x2c-TZVPPall (quadruple zeta from K on) with added diffuse functions, and with no counterpoise correction. Open shells are unrestricted, and so is a singlet where that lowers it. Each species has the spin that is lowest in ωB97M-V, which is the main method. ωB97M(2) is a double hybrid. Its second-order term can fail badly for a partly filled d shell, above all in the first row.", "CCSD(T)": "On restricted Hartree–Fock orbitals, in x2c-TZVPPall, plus MP2's change on going to x2c-QZVPPall with added diffuse functions. Hf to Hg instead have cc-pwCVTZ-PP and cc-pwCVQZ-PP, with core potentials. The valence is correlated, with any shells just under it, and the rest is frozen. It isn't extrapolated to a complete basis.", "thermal_terms": "An ideal gas at 1 bar, of rigid rotors with PBE0-D3(BJ)'s unscaled harmonic vibrations. The entropy of modes under about 100 cm⁻¹ is damped by Grimme's formula. Only one conformer counts, so entropies and free energies of floppy molecules are rough. All the methods share these terms, and the spin–orbit shift.", "charges_and_bond_orders": "Intrinsic charges and spin populations come from the DFT code's own form of intrinsic atomic orbitals, and bond orders are Wiberg–Mayer indices in similar orbitals.", "spin_orbit_coupling": "Only degenerate radicals' first-order lowering is counted, from their PBE0 orbitals, or for a free atom from the DFT code's built-in PBE atom."}, "check_against_measurements": "This reaction counts as unchecked, as the check had too few cases like it. On 30 measured exchange enthalpies (nearly all the mean, per ligand, of replacing all of a centre's halides, methyls or hydrides with HF or water), ωB97M-V is off by a mean of 5 kJ/mol (11%), and passes the marks that were set beforehand.", "check_of_the_search": "Of 139 random reactions that were searched again, with 2.5 times the effort and other random starts, 0 of 263 species and 2 of 32 saddles came out over 4 kJ/mol lower. The largest fall in a barrier was 41 kJ/mol (13%). The reaction enthalpies moved by a mean of 0.1 kJ/mol (0.04%). That leaves out 1 whose repeat hadn't ended.", "doubts": ["Some of these results are doubtful; see the notes after them."], "products_less_reactants": {"enthalpy_at_298_K_kJ_per_mol": {"ωB97M-V": -127.4, "PBE0-D3(BJ)": -133.2, "r²SCAN-D4": -148.8, "ωB97M(2)": -145.0, "CCSD(T)": -142.7}, "agreement": "The 5 values agree on its sign. They span 21 kJ/mol, or 17% of ωB97M-V's.", "its_parts_kJ_per_mol": {"ωB97M-V electronic energy": -118.0, "spin–orbit shift": 0.0, "PBE0-D3(BJ) zero-point energy": -10.7, "heating to 298 K": 1.2}, "PBE0-D3(BJ)_entropy_at_298_K_J_per_mol_K": -14, "ωB97M-V_Gibbs_energy_at_1_bar_kJ_per_mol": {"298 K": -123, "500 K": -121, "700 K": -121}, "D3(BJ)_dispersion's_part_of_PBE0's_value_kJ_per_mol": -2.6}, "barrier": {"path": "One step, in the reactant's spin, in which one molecule of the co-reactant binds to the centre, and passes a hydrogen to the leaving ligand's donor atom. No other mechanism was searched, and one may be faster. Any complex of the two reactants isn't calculated here. Where a Lewis acid meets a base such as NH3 or H2O, the barrier from their complex can be higher by 100 kJ/mol or more.", "search": "It's the lowest found in 16 tries with the learned potential OrbMol-v2, refined in PBE0-D3(BJ). It was followed downhill to both sides in PBE0-D3(BJ) too.", "check_against_measurements": "This kind of step is unchecked, as the check had no such case. A check on 9 measured activation energies (of β-hydride elimination from alkyls of B, Al and Ga, and of the decay of SiH4, Si2H6 and GeH4) missed its marks, as only 5 gave a saddle in PBE0. With ωB97M-V added for such saddles, 9 of the same cases give one, and ωB97M-V is off by a mean of 10 kJ/mol (6.3%), and most on Si2H6, whose saddle lies under its products. Its changes between like molecules are 83% off, and too few are clear for a verdict.", "notes": ["The saddle lies below the separate reactants, which first bind to each other."], "from_the_separate_reactants_to_the_saddle_without_tunnelling": {"enthalpy_at_298_K_kJ_per_mol": {"ωB97M-V": -41.6, "PBE0-D3(BJ)": -61.2, "r²SCAN-D4": -68.2, "ωB97M(2)": -61.1, "CCSD(T)": -60.7}, "agreement": "The 5 values agree on its sign. They span 27 kJ/mol, or 64% of ωB97M-V's.", "its_parts_kJ_per_mol": {"ωB97M-V electronic energy": -39.6, "spin–orbit shift": 0.0, "PBE0-D3(BJ) zero-point energy": 5.9, "heating to 298 K": -8.0}, "PBE0-D3(BJ)_entropy_at_298_K_J_per_mol_K": -140, "ωB97M-V_Gibbs_energy_at_1_bar_kJ_per_mol": {"298 K": 0, "500 K": 29, "700 K": 57}, "D3(BJ)_dispersion's_part_of_PBE0's_value_kJ_per_mol": -6.0}, "saddle_in_PBE0-D3(BJ)": {"imaginary_wavenumber_cm⁻¹": 1284, "breaking": [{"bond": "N–H", "length_Å": 1.294, "order": 0.47}, {"bond": "V–H", "length_Å": 1.711, "order": 0.47}], "forming": [{"bond": "H–H", "length_Å": 1.115, "order": 0.34}, {"bond": "V–N", "length_Å": 1.958, "order": 0.71}], "moving_hydrogen's_intrinsic_charge_e": 0.2, "centre's_intrinsic_charge_e": 0.94, "atoms_Å": "V 0.000 0.000 0.000; H -0.106 -1.649 -0.132; H 0.562 0.624 1.416; H -1.119 0.782 0.842; H -1.507 0.184 -0.789; N 0.492 0.442 -1.843; H -0.741 0.139 -1.598; H 0.327 1.267 -2.404; H 1.107 -0.193 -2.338"}}, "rates": {"method": "Transition-state theory for this one path, with no tunnelling or recrossing, for a free precursor molecule in 100 Pa of the co-reactant. It's capped where the step or its reverse would outrun the collisions of hard spheres 5 Å across. Where the two bind by over about 90 kJ/mol, most of the precursor can be held as their complex, and reacts more slowly than this. It's the forward rate alone, in the high-pressure limit, so a small molecule at a reactor's pressure can be far slower, and a surface far faster. The rates aren't checked against measurements, and an error of 10 kJ/mol changes one 8-fold at 300 °C. The methods share their entropies, whose error can be tenfold too, and isn't in the spread.", "200 °C": "In every method it's at the cap that the reactants' meeting sets, 10^7.0 per s, so the energies don't limit it.", "300 °C": {"log10_of_the_rate_per_s": {"ωB97M-V": 6.5, "PBE0-D3(BJ)": 7.0, "r²SCAN-D4": 7.0, "ωB97M(2)": 7.0, "CCSD(T)": 7.0}, "spread_across_methods_in_powers_of_ten": 0.5, "at the cap that the reactants' meeting sets": ["PBE0-D3(BJ)", "r²SCAN-D4", "ωB97M(2)", "CCSD(T)"], "in_ωB97M-V": {"set_by": "the saddle", "ΔH_kJ_per_mol": -42, "log10_of_the_prefactor_of_exp(−ΔH/RT)_per_s": 2.6}}, "400 °C": {"log10_of_the_rate_per_s": {"ωB97M-V": 6.0, "PBE0-D3(BJ)": 6.9, "r²SCAN-D4": 6.9, "ωB97M(2)": 6.9, "CCSD(T)": 6.9}, "spread_across_methods_in_powers_of_ten": 0.9, "at the cap that the reactants' meeting sets": ["PBE0-D3(BJ)", "r²SCAN-D4", "ωB97M(2)", "CCSD(T)"], "in_ωB97M-V": {"set_by": "the saddle", "ΔH_kJ_per_mol": -42, "log10_of_the_prefactor_of_exp(−ΔH/RT)_per_s": 2.8}}}, "species": [{"species": "VH4", "name": "vanadium tetrahydride", "formula": "H4V", "spin": "doublet", "⟨S²⟩_in_ωB97M-V": 0.78, "starts_relaxed": {"by the learned potential": 16, "by DFT, until clearly higher": 6}, "in_PBE0-D3(BJ)": {"bonds_to_the_centre": [{"ligand": "H", "count": 4, "distances_Å": {"V–H": 1.635}, "bond_order": 0.91, "relaxed_force_constant_N_per_m": 189, "ligand's_intrinsic_charge_e": -0.27}], "angles_degrees": {"H–V–H": [103, 113]}, "centre's_charge_e": {"intrinsic": 1.09, "Bader": 1.66}, "centre's_intrinsic_spin_population": 1.32, "dipole_moment_D": 0.0, "highest_filled_level_eV": -8.0, "orbital_gap_eV": 4.41, "zero_point_energy_kJ_per_mol": 57.8, "entropy_at_298_K_J_per_mol_K": 241, "strongest_harmonic_infrared_bands_[cm⁻¹,km/mol]": [[207, 108], [482, 330], [1807, 640], [1825, 358]], "atoms_Å": "V 0.000 0.000 0.000; H 0.727 -1.411 -0.391; H 1.052 1.246 0.106; H -0.686 -0.030 1.484; H -1.093 0.195 -1.200"}}, {"species": "NH3", "name": "ammonia", "formula": "H3N", "smiles": "N", "spin": "singlet"}, {"species": "VH3(NH2)", "name": "amidotrihydridovanadium", "formula": "H5NV", "spin": "doublet", "⟨S²⟩_in_ωB97M-V": 0.773, "starts_relaxed": {"by the learned potential": 24, "by DFT, until clearly higher": 5}, "in_PBE0-D3(BJ)": {"bonds_to_the_centre": [{"ligand": "H", "count": 2, "distances_Å": {"V–H": 1.646}, "bond_order": 0.89, "relaxed_force_constant_N_per_m": 182, "ligand's_intrinsic_charge_e": -0.3}, {"ligand": "H", "count": 1, "distances_Å": {"V–H": 1.632}, "bond_order": 0.88, "relaxed_force_constant_N_per_m": 186, "ligand's_intrinsic_charge_e": -0.28}, {"ligand": "NH2", "count": 1, "distances_Å": {"V–N": 1.796}, "bond_order": 1.24, "relaxed_force_constant_N_per_m": 400, "ligand's_intrinsic_charge_e": -0.23}], "angles_degrees": {"H–V–H": [110], "H–V–N": [100, 113]}, "centre's_charge_e": {"intrinsic": 1.1, "Bader": 1.72}, "centre's_intrinsic_spin_population": 1.27, "dipole_moment_D": 2.3, "highest_filled_level_eV": -7.32, "orbital_gap_eV": 4.59, "zero_point_energy_kJ_per_mol": 111.4, "entropy_at_298_K_J_per_mol_K": 290, "strongest_harmonic_infrared_bands_[cm⁻¹,km/mol]": [[494, 217], [780, 168], [1783, 376], [1795, 352], [1830, 143]], "atoms_Å": "V 0.000 0.000 0.000; H -0.825 -1.057 -0.955; H 0.190 1.441 -0.770; H -0.814 0.228 1.395; N 1.536 -0.669 0.646; H 2.310 -0.104 0.975; H 1.689 -1.647 0.863"}}, {"species": "H2", "name": "hydrogen", "formula": "H2", "smiles": "[H][H]", "spin": "singlet"}], "notes_on_the_results": {"doubts": ["CCSD(T) is unsure for VH4, whose T1 diagnostic is 0.046.", "CCSD(T) is unsure for VH3(NH2), whose T1 diagnostic is 0.041."]}, "run_times": ["search over shapes, conformers and spins, with the learned potential OrbMol-v2, 4 runs (2 to 7 atoms): 10 to 30 s each on 4 vCPUs (AMD EPYC).", "PBE0-D3(BJ) relaxations and vibrations, in the DFT code, 4 runs (2 to 7 atoms): 3 to 332 s each on 4 vCPUs (AMD EPYC).", "single points in four functionals, with PBE0's charges and bond orders, in the DFT code, 5 runs (2 to 9 atoms): 10 to 103 s each on 4 vCPUs (AMD EPYC).", "CCSD(T) in a triple-zeta basis, and MP2 in a quadruple-zeta one, in the DFT code, 3 runs (2 to 5 atoms): 3 to 35 s each on 4 vCPUs (AMD EPYC).", "CCSD(T) in a triple-zeta basis, and MP2 in a quadruple-zeta one, in the DFT code, 2 runs (7 to 9 atoms): 80 to 101 s each on 8 vCPUs (AMD EPYC).", "search for the saddle point, with the learned potential OrbMol-v2 (9 atoms): 65 s on 4 vCPUs (AMD EPYC).", "PBE0-D3(BJ) saddle search and vibrations, in the DFT code (9 atoms): 245 s on 4 vCPUs (AMD EPYC)."]}